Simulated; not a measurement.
{"material": "amorphous SiO₂/largely crystalline HfO₂ with an oxide layer of 75% Ga and 25% Ti", "family": "dipole layers between amorphous silica and largely crystalline hafnia", "design": {"dopant": "Ga", "codopant": "Ti", "share": 25}, "added_cations_1e14_per_cm2": {"Ga": 5.44, "Ti": 1.81}, "method": "Learned potentials made this structure. NEP89 quenched the two films, and PET-MAD relaxed them, and then, with every mass set to 25 u, melted the middle of the stack at 5000 K, held it at 3200 K for 4.5 ps, cooled it to 1400 K in 9 ps and then to 100 K, and relaxed it. r²SCAN at 500 eV (PAW, Γ point, dipole correction) then relaxed it for up to 12 steps, towards 0.12 eV/Å. Atoms tagged 0 stayed where the potentials put them, and those tagged 2 moved as one body. The undoped stacks' and crystalline oxides' values were calculated beforehand in the DFT code, with the same PAW files. A threshold shift is the vacuum step of a blank, which is the same stack with a layer of HfO₂, less this stack's.", "check_against_measurements": "This method missed its check: for six elements, differences between mean shifts were 0.32 V off, where 0.25 was allowed and predicting no change gives 0.44. That supports a large change's direction, and not its size. The other quantities are unchecked. No measured shift was compared for Ga. Measured with Ti alone, in other stacks: about +0.25 V for 1 nm of its oxide (Maeng et al., Applied Physics Letters 96, 082905, 2010).", "limits": "There is no silicon channel, gate metal or fixed charge, and the layer was put at the interface by hand. The potentials have no explicit long-range electrostatics. PET-MAD's energies favour large dipoles more than r²SCAN's do, so it probably exaggerates differences between layers. The slab's free faces can set its gap. The melt's height is fixed by an assumed volume for each oxide, which the added thickness mostly repeats.", "note": "This is one small glass. Its step scatters from glass to glass by 0.6 to 1.2 V, depending on the layer, so only the mean of many is a prediction. A state's shares are as the DFT code divides it among the atoms, and another division would give other shares.", "zero_of_the_shifts": "The blank only adds HfO₂ to HfO₂, which should shift nothing, yet its vacuum step lies 0.26 ± 0.05 V from that of the stack with no layer, for an unknown cause. So the zero of these shifts is unsure by about that much, and those from the blank were mostly more negative than the measured ones.", "threshold_shift_of_all_cells_V": {"mean": 0.077, "standard_error": 0.066, "cells": 128, "mean_from_the_stack_with_no_layer": 0.342}, "r2SCAN": {"vacuum_step_hafnia_less_silica_eV": -1.772, "slab_gap_eV": 3.474, "highest_filled_state_shares": {"O": 0.95, "Si": 0.0, "Hf": 0.05, "Ga": 0.0, "Ti": 0.0}, "lowest_empty_state_shares": {"O": 0.21, "Si": 0.01, "Hf": 0.03, "Ga": 0.02, "Ti": 0.74}, "threshold_shift_V": -0.172, "largest_force_left_eV_per_angstrom": 0.102, "dopants": {"Ga": {"effective_coordination_number": 4.16, "oxygen_bond_angstrom": 1.897, "share_of_its_oxygens_on_Si": 0.25, "share_of_its_oxygens_on_Hf": 0.6}, "Ti": {"effective_coordination_number": 4.03, "oxygen_bond_angstrom": 1.858, "share_of_its_oxygens_on_Si": 0.38, "share_of_its_oxygens_on_Hf": 0.38}}, "Si_O_Si_bridges": 44, "oxygens_on_one_Si": 8, "O_O_bonds": 0}, "structure_from_the_learned_potentials": {"cell_angstrom": [10.5, 10.5, 29.0], "elements": "O O O O O Si Si O Si Si Si Si O O O O O O Si O O O Si O Si Si O Si Si O O O O O O Si O O O O Si O O O O Si Si Si O O O Si Si Si O O O O O O O Si O O O Si O O Si Si O O Hf Hf O Hf Hf O Hf O O O O O Hf O O O O Hf O O Hf Hf Hf Hf Hf O Hf O O Hf Hf O O O O O O O O Hf O O Hf O Hf O O O O O Hf O O Hf O O O O O Hf O O O O Hf O Hf O O O Hf O Ga Ti Ga O O O O O O O Ga O Ti O Ga Ga Ga O O O O", "tags": "111000101010110100111100010011000101110011101011010100111101110001110000212121122211121111122121111122212111222222222221211111122122211121121222111111111111111111111", "positions_angstrom": [[6.977, 0.765, 9.566], [8.842, 10.223, 10.792], [7.816, 7.22, 12.496], [3.056, 2.138, 5.46], [9.836, 2.84, 7.753], [6.588, 8.017, 8.71], [9.398, 7.452, 12.26], [6.633, 6.939, 7.505], [2.72, 8.225, 9.444], [5.746, 5.693, 7.017], [7.475, 3.892, 12.349], [9.728, 3.36, 6.198], [9.608, 6.943, 10.71], [6.495, 4.192, 13.601], [7.892, 8.933, 8.555], [2.504, 0.257, 11.397], [4.562, 0.267, 6.627], [6.863, 2.815, 7.693], [6.637, 6.591, 11.57], [2.048, 2.686, 12.03], [7.279, 2.412, 11.706], [6.488, 7.366, 10.167], [1.737, 2.535, 6.294], [1.404, 1.349, 7.37], [3.181, 6.99, 6.873], [0.526, 6.528, 10.033], [0.522, 5.616, 8.702], [4.098, 9.515, 7.494], [9.295, 10.44, 12.343], [4.202, 9.204, 12.804], [2.936, 9.624, 8.646], [5.341, 8.984, 8.383], [10.031, 4.957, 6.324], [0.075, 0.94, 12.325], [1.696, 6.51, 6.472], [1.318, 1.421, 11.362], [3.532, 7.983, 10.782], [2.686, 6.933, 13.084], [3.284, 7.019, 8.508], [5.412, 4.876, 8.379], [3.841, 0.212, 12.329], [0.682, 1.632, 9.859], [7.052, 5.045, 11.282], [1.871, 3.975, 7.062], [6.052, 4.841, 16.004], [6.883, 3.196, 6.098], [1.389, 5.98, 12.797], [5.558, 3.698, 14.845], [3.531, 8.483, 6.371], [2.284, 6.199, 16.471], [0.426, 2.668, 5.338], [3.901, 7.689, 12.306], [5.512, 3.273, 8.493], [0.095, 1.511, 8.325], [1.149, 7.991, 9.683], [10.442, 6.619, 13.173], [1.388, 5.749, 11.176], [9.798, 8.947, 12.703], [6.562, 4.777, 5.969], [5.17, 0.772, 11.588], [8.201, 0.399, 13.463], [8.304, 10.336, 9.275], [9.449, 0.382, 8.228], [4.343, 6.039, 6.293], [8.344, 2.953, 5.49], [6.239, 1.625, 10.737], [5.419, 2.806, 10.006], [5.239, 6.775, 12.384], [0.892, 5.282, 7.164], [4.426, 1.811, 6.251], [4.299, 2.592, 7.674], [5.72, 2.302, 5.403], [7.428, 1.716, 23.232], [0.475, 2.67, 19.503], [2.175, 0.572, 23.651], [0.372, 7.815, 19.551], [3.927, 1.723, 23.232], [5.614, 9.381, 19.876], [9.213, 10.5, 18.231], [2.172, 5.826, 23.66], [0.424, 2.976, 21.653], [9.175, 8.266, 23.601], [5.676, 4.099, 19.969], [0.129, 6.229, 18.265], [3.932, 2.745, 19.518], [5.68, 0.572, 23.655], [0.961, 2.523, 14.865], [7.658, 6.525, 17.721], [3.992, 3.729, 14.515], [7.52, 2.694, 19.529], [9.202, 1.509, 19.642], [0.422, 5.501, 21.845], [3.923, 6.976, 23.229], [2.184, 0.038, 18.348], [9.176, 9.634, 22.123], [5.738, 5.248, 18.208], [7.405, 7.961, 19.521], [3.554, 8.998, 17.872], [7.752, 1.113, 15.278], [8.991, 6.821, 19.952], [9.173, 5.824, 23.662], [0.424, 1.719, 23.232], [5.676, 9.637, 22.126], [5.78, 1.625, 19.707], [5.675, 5.828, 23.659], [2.247, 9.311, 20.039], [5.687, 10.264, 16.093], [3.942, 4.257, 18.067], [7.427, 0.251, 21.834], [5.674, 3.014, 23.606], [9.176, 3.011, 23.615], [2.174, 9.64, 22.123], [2.172, 8.267, 23.595], [0.424, 8.227, 21.642], [7.426, 6.973, 23.232], [0.424, 0.254, 21.837], [9.174, 4.383, 22.14], [7.434, 2.974, 21.653], [5.671, 8.268, 23.601], [5.678, 6.761, 19.654], [3.926, 8.228, 21.643], [8.897, 2.671, 15.167], [1.917, 5.18, 18.113], [2.331, 6.805, 19.395], [2.162, 4.072, 19.991], [5.796, 0.211, 18.241], [9.441, 0.197, 16.114], [7.43, 8.223, 21.645], [3.924, 5.5, 21.846], [2.197, 1.552, 19.758], [3.928, 0.254, 21.839], [5.675, 4.388, 22.137], [2.177, 3.013, 23.607], [7.544, 4.164, 18.168], [9.278, 4.04, 20.01], [7.471, 1.308, 17.744], [0.423, 6.975, 23.229], [9.126, 9.312, 19.966], [3.954, 7.967, 19.595], [9.174, 0.567, 23.653], [0.428, 9.198, 18.131], [7.427, 5.5, 21.845], [2.172, 4.386, 22.136], [3.927, 2.976, 21.65], [9.038, 5.382, 18.707], [7.615, 5.986, 15.918], [5.811, 8.371, 15.976], [7.184, 7.54, 15.177], [2.2, 0.141, 16.167], [5.056, 7.079, 17.204], [6.091, 2.242, 15.272], [3.583, 0.958, 13.782], [4.063, 8.541, 15.19], [0.494, 1.21, 17.875], [3.83, 10.414, 15.291], [9.188, 5.296, 15.403], [9.959, 3.922, 14.412], [0.606, 3.743, 17.858], [3.326, 7.58, 16.541], [2.457, 3.053, 13.787], [0.587, 1.11, 15.946], [1.332, 4.651, 13.724], [9.028, 4.011, 12.836], [7.426, 9.274, 17.976], [3.977, 1.159, 18.045]]}, "structure_after_r2SCAN": {"cell_angstrom": [10.5, 10.5, 29.0], "elements": "O O O O O Si Si O Si Si Si Si O O O O O O Si O O O Si O Si Si O Si Si O O O O O O Si O O O O Si O O O O Si Si Si O O O Si Si Si O O O O O O O Si O O O Si O O Si Si O O Hf Hf O Hf Hf O Hf O O O O O Hf O O O O Hf O O Hf Hf Hf Hf Hf O Hf O O Hf Hf O O O O O O O O Hf O O Hf O Hf O O O O O Hf O O Hf O O O O O Hf O O O O Hf O Hf O O O Hf O Ga Ti Ga O O O O O O O Ga O Ti O Ga Ga Ga O O O O", "tags": "111000101010110100111100010011000101110011101011010100111101110001110000212121122211121111122121111122212111222222222221211111122122211121121222111111111111111111111", "positions_angstrom": [[7.052, 0.76, 9.612], [8.952, 10.078, 10.733], [7.905, 7.238, 12.468], [3.056, 2.138, 5.46], [9.836, 2.84, 7.753], [6.588, 8.017, 8.71], [9.506, 7.358, 12.258], [6.633, 6.939, 7.505], [2.771, 8.224, 9.475], [5.746, 5.693, 7.017], [7.635, 3.844, 12.333], [9.728, 3.36, 6.198], [9.664, 6.842, 10.714], [6.836, 4.175, 13.726], [7.892, 8.933, 8.555], [2.494, 0.135, 11.31], [4.562, 0.267, 6.627], [6.863, 2.815, 7.693], [6.719, 6.583, 11.57], [2.153, 2.56, 11.937], [7.234, 2.378, 11.768], [6.529, 7.337, 10.16], [1.737, 2.535, 6.294], [1.404, 1.349, 7.37], [3.181, 6.99, 6.873], [0.591, 6.468, 10.053], [0.522, 5.616, 8.702], [4.098, 9.515, 7.494], [9.397, 10.288, 12.271], [4.109, 9.176, 12.884], [2.936, 9.624, 8.646], [5.341, 8.984, 8.383], [10.031, 4.957, 6.324], [0.117, 0.865, 12.297], [1.696, 6.51, 6.472], [1.342, 1.339, 11.307], [3.648, 8.006, 10.792], [2.729, 6.81, 13.034], [3.284, 7.019, 8.508], [5.412, 4.876, 8.379], [3.823, 0.176, 12.242], [0.671, 1.613, 9.848], [7.129, 5.023, 11.328], [1.871, 3.975, 7.062], [6.085, 4.484, 15.962], [6.883, 3.196, 6.098], [1.45, 5.813, 12.77], [5.698, 3.46, 14.71], [3.531, 8.483, 6.371], [2.489, 5.678, 16.204], [0.426, 2.668, 5.338], [3.943, 7.62, 12.325], [5.512, 3.273, 8.493], [0.095, 1.511, 8.325], [1.222, 7.948, 9.792], [10.516, 6.474, 13.166], [1.445, 5.619, 11.147], [10.006, 8.838, 12.647], [6.562, 4.777, 5.969], [5.172, 0.662, 11.503], [8.216, 0.155, 13.311], [8.34, 10.308, 9.27], [9.449, 0.382, 8.228], [4.343, 6.039, 6.293], [8.344, 2.953, 5.49], [6.249, 1.599, 10.741], [5.437, 2.78, 10.003], [5.326, 6.781, 12.396], [0.892, 5.282, 7.164], [4.426, 1.811, 6.251], [4.299, 2.592, 7.674], [5.72, 2.302, 5.403], [7.614, 1.147, 22.958], [0.646, 2.152, 19.235], [2.361, 0.003, 23.377], [0.567, 7.315, 19.268], [4.113, 1.154, 22.957], [5.782, 8.865, 19.583], [9.391, 9.987, 17.918], [2.358, 5.257, 23.385], [0.611, 2.407, 21.378], [9.361, 7.697, 23.326], [5.871, 3.539, 19.722], [0.324, 5.738, 17.997], [4.09, 2.22, 19.257], [5.866, 0.003, 23.38], [1.136, 2.249, 14.759], [7.775, 6.026, 17.499], [4.191, 3.593, 14.222], [7.698, 2.172, 19.257], [9.365, 0.973, 19.338], [0.609, 4.932, 21.57], [4.109, 6.407, 22.955], [2.34, -0.463, 18.075], [9.362, 9.065, 21.848], [5.922, 4.766, 18.058], [7.6, 7.436, 19.242], [3.692, 8.545, 17.583], [7.847, 0.824, 15.148], [9.184, 6.295, 19.677], [9.359, 5.255, 23.388], [0.61, 1.15, 22.958], [5.862, 9.068, 21.852], [5.963, 1.094, 19.451], [5.861, 5.259, 23.384], [2.403, 8.776, 19.751], [5.809, 9.875, 15.825], [4.117, 3.759, 17.857], [7.614, -0.318, 21.56], [5.86, 2.445, 23.332], [9.362, 2.442, 23.34], [2.36, 9.071, 21.848], [2.358, 7.698, 23.321], [0.61, 7.658, 21.368], [7.612, 6.404, 22.957], [0.61, -0.315, 21.562], [9.361, 3.814, 21.865], [7.62, 2.405, 21.379], [5.857, 7.699, 23.327], [5.892, 6.235, 19.516], [4.112, 7.659, 21.368], [9.018, 2.361, 14.979], [2.113, 4.668, 17.851], [2.537, 6.292, 19.096], [2.327, 3.539, 19.723], [5.929, -0.266, 17.986], [9.601, -0.157, 15.829], [7.616, 7.654, 21.37], [4.11, 4.931, 21.572], [2.363, 1.022, 19.506], [4.114, -0.315, 21.564], [5.861, 3.819, 21.862], [2.363, 2.444, 23.332], [7.738, 3.665, 17.924], [9.464, 3.507, 19.745], [7.608, 0.836, 17.447], [0.609, 6.406, 22.954], [9.292, 8.784, 19.661], [4.175, 7.447, 19.274], [9.36, -0.002, 23.378], [0.589, 8.702, 17.837], [7.613, 4.931, 21.571], [2.358, 3.818, 21.861], [4.113, 2.407, 21.375], [9.248, 4.855, 18.426], [7.738, 5.505, 15.679], [5.999, 7.973, 15.879], [7.335, 7.101, 15.063], [2.336, -0.347, 15.864], [5.168, 6.685, 17.188], [6.201, 1.973, 15.026], [3.611, 0.887, 13.71], [4.304, 8.026, 14.997], [0.673, 0.722, 17.612], [3.957, 9.933, 14.947], [9.419, 4.951, 15.318], [10.129, 3.607, 14.289], [0.753, 3.263, 17.612], [3.492, 7.083, 16.306], [2.614, 2.835, 13.696], [0.774, 0.712, 15.683], [1.446, 4.454, 13.65], [9.215, 3.856, 12.689], [7.564, 8.772, 17.655], [4.133, 0.691, 17.786]]}, "run_times": ["melt and quench of 2 cells with the learned potential PET-MAD, 64 runs (165 atoms): 2,139 to 5,651 s each on 4 vCPUs (AMD EPYC, Intel Xeon).", "r²SCAN relaxation, 128 runs (165 atoms): 107 to 778 s each on 16 vCPUs (AMD EPYC, Intel Xeon).", "HSE06 single point, 4 runs (165 atoms): 545 to 797 s each on 16 vCPUs (AMD EPYC)."]}